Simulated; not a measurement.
{"formula": "Ti10Si7", "space_group": "P-31m", "property": "surface energy and work function", "of": {"face": "(1 0 -1 1)", "termination": "Ti, with Si at 0.43 Å beneath it as cut"}, "method": {"name": "r²SCAN on a slab", "program": "dft", "known_error": "In our r²SCAN tests on four faces of Fe and Ni, work functions were 0.25 to 1.0 eV too low, and Fe's mean surface energy matched measurement; other magnets' are untested."}, "notes": ["The slab was started in the crystal's magnetic order, and no other was tried at the face.", "The surface stress is rough: in our test on one face of a metal, it went from 0.8 to 1.9 N/m with the mesh and the thickness.", "The cut breaks 28.5 Ti–Si (2.43 to 2.81 Å) and 28.5 Ti–Ti (2.61 to 3.47 Å) bonds per nm², for the two new faces together.", "The slab is bare and stoichiometric. A learned potential (PET-OMat) chose its cut and starting positions, from which r²SCAN relaxed it. A reconstruction may have been missed, and no other thickness was tried."], "caution": "The crystal's structure or ground state is in some doubt; see the notes after the results.", "structure": {"cell": {"a": 7.553, "c": 5.218}, "sites": [["Ti", "2c", "1/3", "2/3", 0], ["Ti", "2d", "1/3", "2/3", 0.5], ["Ti", "6k", 0.2656, 0, 0.2624], ["Si", "1a", 0, 0, 0], ["Si", "6k", 0.3902, 0, 0.7559]], "relaxed_in": "r²SCAN", "starting_structure": "a guess, made by putting other elements into a known structure and scaling its cell", "slab": {"atoms": 102, "thickness_A": 12.2, "surface_cell": {"a": 7.55, "b": 16.74, "gamma": 90.0}}}, "values": {"surface_energy_J_per_m2": 1.98, "work_function_eV": 3.72, "tensile_surface_stress_averaged_over_directions_N_per_m": 2.6, "outer_atoms_move_out_from_slab_middle_A": {"Ti": -0.23}}, "ground_state": {"method": "r²SCAN", "program": "dft", "energy_above_hull_meV_per_atom": 34, "magnetic_order": "antiferromagnetic"}, "notes_on_the_results": {"notes": ["The remaining notes are on the crystal's structure and ground state.", "Only some starts reach its moments, and DFT often gives such a metal moments that the real one lacks, so this one's may not be real."]}, "run_times": {"this_property": ["The learned potential PET-OMat, first guess at the structure, which DFT may not use (34 atoms): 6 s on 4 vCPUs (AMD EPYC).", "The learned potential PET-OMat, screening and relaxations of candidate slabs, 5 runs: from 9 s (at most 96 atoms) to 3.1 min (at most 160 atoms, 4 faces) on 16 vCPUs, summing to 8.4 min.", "r²SCAN relaxation in a fixed cell, 4 runs (spin-polarised, cell with vacuum, 5 steps): from 64 s (34 atoms, 25 k-points) to 8.4 min (102 atoms, 15 k-points) on 16 vCPUs (AMD EPYC), summing to 18 min.", "r²SCAN single point, 8 runs (spin-polarised): from 54 s (34 atoms, 64 k-points, cell with vacuum) to 8.3 min (68 atoms, 40 k-points, cell with vacuum) on 16 vCPUs (AMD EPYC), summing to 38 min.", "Together these used 17 vCPU-hours.", "These runs were for 4 cuts of its faces together."]}}